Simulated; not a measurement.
{"formula": "La6RuIr2Pt", "space_group": "R3", "property": "plasma frequency and Fermi velocity", "method": {"name": "r²SCAN", "program": "The DFT code and BoltzTraP2 26.3.1", "known_error": "In our tests on 28 metals, its plasma frequencies missed the measured ones by 13% in the median and were mostly too high, most of all in the magnets Fe and FeSn, at 1.7 and 2.6 times the measured."}, "notes": ["BoltzTraP2 interpolated the bands from 980 irreducible k-points. The sums over the Fermi surface are at 300 K, without spin–orbit coupling. The plasma frequency is Drude's, unscreened. All electrons are taken to have one mean free path λ, which isn't calculated. Correlations that make electrons heavier are left out."], "values": {"plasma_frequency_eV": 2.46, "rms_fermi_velocity_1e5_m_per_s": 4.05, "resistivity_times_mean_free_path_1e-16_ohm_m2": 34.1, "lowest_plasma_frequency_eV": 2.35, "highest_plasma_frequency_eV": 2.67, "resistivity_times_mean_free_path_along_best_axis_1e-16_ohm_m2": 29.9, "resistivity_times_mean_free_path_along_worst_axis_1e-16_ohm_m2": 36.7}, "structure": {"cell": {"a": 7.246, "c": 19.83}, "sites": [["La", "9b", 0.004, 0.6588, 0], ["La", "9b", 0.0049, 0.3349, 0.1632], ["Ru", "3a", 0, 0, 0.4127], ["Ir", "3a", 0, 0, 0.248], ["Ir", "3a", 0, 0, 0.7501], ["Pt", "3a", 0, 0, 0.9154]], "relaxed_in": "r²SCAN", "starting_structure": "a calculated one from the Alexandria database"}, "ground_state": {"method": "r²SCAN", "program": "dft", "energy_above_hull_meV_per_atom": 46, "magnetic_order": "none"}, "notes_on_the_results": {"notes": ["The plasma frequency is 2.35 eV in the ab plane and 2.67 along c, with a root mean square of 2.46. On their own k-mesh, these sums have 0.43 states per eV and atom at the Fermi level.", "The resistivity times λ is 36.7 × 10⁻¹⁶ Ω m² in the ab plane and 29.9 along c, with a harmonic mean of 34.1."]}, "run_times": {"this_property": ["r²SCAN single point with band energies, 7 runs (10 atoms, 196 k-points): from 21 s (bands at 56 k-points) to 89 s (bands at 980 k-points) on 16 vCPUs (AMD EPYC), summing to 5.8 min.", "BoltzTraP2, band interpolation and Boltzmann transport, 4 runs (10 atoms, 6 bands): from 2 s (125 irreducible k-points) to 6 s (980 irreducible k-points) on 4 vCPUs (Intel Xeon), summing to 14 s.", "Together these used 93 vCPU-minutes."]}}